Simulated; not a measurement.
{"formula": "Al3BC3", "space_group": "P6_3cm", "property": "point defect", "of": {"defect": "Be on B's site", "site": ["B", "4b", "1/3", "2/3", 0.2608]}, "method": {"name": "r²SCAN supercell at one k-point, searched from several starting structures in PBEsol, corrected for its size, and set against HSE06's band edges", "program": "VASP 6.6.1, with our DFT code for the band edges and the permittivity, and pydefect 0.10.1 for the correction", "known_error": "Twenty-four acceptors' levels were 0.26 eV from measured ones on average, and mostly too deep; formation energies were 0.5 eV off for Schottky and Frenkel pairs, nearly all in halides, and a like calculation of neutral oxygen vacancies was 0.8 eV off."}, "notes": ["The remaining notes are on the crystal's structure and ground state.", "The gap in r²SCAN is typically 20 to 30% too narrow, by our tests."], "caution": "Some of these results are doubtful; see the notes after them.", "values": {"host_band_gap_eV": 2.58, "stable_charges": [0, -1], "transition_levels": [{"charges": "0/-1", "above_valence_band_eV": 0.16, "below_conduction_band_eV": 2.42, "kind": "shallow acceptor"}], "formation_energy_with_fermi_level_at_valence_band_top_eV": {"0": 1.85, "-1": 2.01}, "formation_energy_with_fermi_level_in_mid_gap_eV": 0.72, "growth_for_these_energies": {"favours_the_defect": "most", "chemical_potentials_from_elements_at_0_K_eV": {"Be": -0.43, "B": -0.38}, "in_equilibrium_with": ["elemental C", "solid Al₄C₃ from the Materials Project", "solid Be₂C from the Materials Project"]}}, "structure": {"cell": {"a": 5.901, "c": 15.854}, "sites": [["Al", "2a", 0, 0, 0], ["Al", "4b", "1/3", "2/3", 0.0288], ["Al", "6c", 0.3201, 0, 0.1442], ["Al", "6c", 0.3474, 0, 0.8894], ["B", "2a", 0, 0, 0.2767], ["B", "4b", "1/3", "2/3", 0.2608], ["C", "2a", 0, 0, 0.186], ["C", "2a", 0, 0, 0.3665], ["C", "4b", "1/3", "2/3", 0.1702], ["C", "4b", "1/3", "2/3", 0.3512], ["C", "6c", 0.3331, 0, 0.0169]], "relaxed_in": "r²SCAN", "starting_structure": "a calculated one from the Alexandria database"}, "ground_state": {"method": "r²SCAN", "program": "our DFT code", "energy_above_hull_meV_per_atom": 0, "magnetic_order": "none"}, "notes_on_the_results": {"notes": ["Charges from +1 to −1 were calculated, in a supercell of 126 atoms whose images lie 10.2 Å apart. There, at one mean-value k-point, away from Γ, VASP relaxed seven defect structures with PBEsol, and then, with r²SCAN, the best at each charge that the defect held. A relaxation stops, often at its first step in the second functional, once it is predicted to gain under 4 meV more in the first or 8 meV in the second, and that gain is counted. One that runs out of steps may have up to 50 meV left. The size correction (after Kumagai and Oba) uses a static permittivity of 8.8 to 16.7 by axis. Of two sites it is on the one that is lowest at a charge of −1, by 0.23 eV in PBEsol. Its other charges were started only there, and on another site its levels may differ.", "Aligned by the mean electrostatic potential, HSE06's valence-band top lies 0.43 eV below r²SCAN's, and its conduction-band bottom 0.04 eV above r²SCAN's, whose gap is 2.10 eV with the supercell's settings. Unless it is said below, a deep level stays put while those edges move, so its depth changes by that edge's shift.", "The level (0/−1) is shallow: no deeper state of its hole was found by a search that began in PBEsol, and a hydrogen-like model with a calculated band mass of 1.4 free-electron masses binds it by roughly 0.16 eV.", "At a charge of −1, it has 2 C at 1.61 Å, where B had 2 C at 1.43 Å.", "With the Fermi level less than 0.57 eV below the conduction-band bottom its energy is below zero, so it would form until it had pushed the Fermi level back. The supercell's shape and volume were held, and the strain around this Be reaches its images, so the formation energies may be too high or too low.", "Only the nearest neighbours are listed, so longer bonds may be left out. HSE06 often makes so wide a gap too narrow, by a few tenths of an eV or, in the widest, by over 2 eV, so levels may lie further from one edge or both than is given, and one just inside the true gap may be missed. The edges' error also passes into the formation energies of charged states, and of those with a shallow or localised carrier."]}, "run_times": {"this_property": ["Our DFT code, r²SCAN single point (42 atoms, 32 k-points): 20 s on 4 vCPUs (Intel Xeon).", "Our DFT code, HSE06 single point with band energies (42 atoms, 32 k-points, bands at 1 k-point): 2.8 min on 16 vCPUs (Intel Xeon).", "Our DFT code, r²SCAN single point with band energies (42 atoms, 50 k-points, bands at 4 k-points): 18 s on 16 vCPUs (Intel Xeon).", "Our DFT code, r²SCAN DFPT Γ-point phonons, permittivity and Born charges with their ground state (42 atoms, 50 k-points, further k-points of its own for the field's response): 4.0 min on 16 vCPUs (Intel Xeon).", "pydefect, finite-size charge corrections, 9 runs: 3 to 6 s each on 4 vCPUs, summing to 34 s.", "Its runs, timed or not, include those on the perfect crystal, and any on an element, but not those behind its hull of competing phases."]}}